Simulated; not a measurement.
{"formula": "Na3NpSb2Te6", "space_group": "C2/m", "property": "Mössbauer parameters", "of": {"nucleus": "121Sb"}, "method": {"name": "r²SCAN+rVV10", "program": "dft", "known_error": "In our tests its isomer shifts missed 16 measured ones by 0.5 mm/s on average, and its quadrupole couplings missed 83 measured ones of various elements, three of them Sb's, by 10% in the median."}, "notes": ["The parameters are for atoms at rest. Velocities are for the γ ray of 37.13 keV. The coupling is eQVzz, for the ground level's tabulated quadrupole moment Q of −543 mb (Stone, IAEA, INDC(NDS)-0833, 2021).", "The hyperfine field rests on the calculated magnetic order, leaves out its orbital and dipolar parts, and isn't given as a value. At Sb in Pd₂MnSb it was 15% too large (Phys. Rev. C 13, OSTI 7362589).", "The isomer shift is against InSb, from the density at the nucleus by a straight line that is fitted to the measured shifts of 16 sites. In our tests that line put InSb itself at +0.47 mm/s, and not at zero. How well it ranks similar crystals hasn't been tested.", "Spin–orbit coupling is left out, which can move the gradients at and beside Np, Sb and Te. In our tests it moved some heavy elements' by next to nothing, and Bi's in Bi₂Se₃ by over half.", "The gradients are those of the magnetic state, whose order, uneven filling of the orbitals or slight distortion can give a site a gradient or an asymmetry that the structure's symmetry forbids.", "The remaining notes are on the crystal's structure and ground state.", "A partly filled 5f shell has several states in r²SCAN, and a calculation can end in one that is up to 0.1 eV per atom above the lowest, with another gap and another ranking of the magnetic orders.", "The ground state's moments on neptunium are the spins alone, without the orbital moments that spin–orbit coupling brings. The real moments on neptunium, and their order, may be quite different, or they may vanish.", "Spin–orbit coupling, which is left out, splits the 5f bands of neptunium, and may change the band gap markedly.", "With moments on an open 5f shell, the gap in r²SCAN+rVV10 was typically one to two thirds of HSE06's in our tests, both without spin–orbit coupling, which may narrow them.", "r²SCAN+rVV10 can choose the wrong magnetic order, or give one to a crystal that really has none."], "values": {"sites": {"Sb": {"isomer_shift_mm_per_s": -7.19, "quadrupole_coupling_mm_per_s": 0.81, "Vzz_1e21_V_per_m2": -1.84, "asymmetry": 0.15, "Vzz_axis": "at 57° to its shortest bond (to Te)", "contact_hyperfine_field_T": null}}}, "structure": {"cell": {"a": 7.679, "b": 13.302, "c": 7.879, "beta": 108.93}, "sites": [["Na", "2a", 0, 0, 0], ["Na", "4g", 0, 0.3328, 0], ["Np", "2d", 0, 0.5, 0.5], ["Sb", "4h", 0, 0.1671, 0.5], ["Te", "4i", 0.2381, 0, 0.7377], ["Te", "8j", 0.2491, 0.3292, 0.7359]], "relaxed_in": "r²SCAN+rVV10", "starting_structure": "a calculated one from the Alexandria database"}, "ground_state": {"method": "r²SCAN+rVV10", "program": "dft", "energy_above_hull_meV_per_atom": null, "magnetic_order": "antiferromagnetic"}, "notes_on_the_results": {"notes": ["At Sb the calculation gives a contact hyperfine field of size 1.6 T.", "By Löwdin's projections, Sb's valence shell holds 1.96 s and 2.59 p electrons, of which the p orbital along the axis of Vzz holds 0.88 electrons, and the two across it 0.86 each on average. These counts move charge from anions to cations, so they compare only between sites with like neighbours, and to about 0.03 electron. In our tests an imbalance of under 0.2 electron followed the gradient poorly. In a few test crystals an s electron was worth about −19 mm/s of shift, and a p electron +1.", "The remaining notes are on the crystal's structure and ground state.", "The spins lie 7.7 Å or more apart and hardly couple, so they would be paramagnetic at all but the lowest temperatures.", "The f electrons can settle in several states here, and a plain start needn't reach the lowest. So after a first relaxation and search of the magnetic orders, the DFT code searched for it, on coarse settings and with no symmetry imposed. The r²SCAN+rVV10 structure and order were then found again, starting from that search's orbitals. A lower state may still exist, as in a larger cell. The crystal isn't compared with competing phases, since their orbitals weren't searched in that way. The ground state wasn't run with spin–orbit coupling, since such a run can't be started from chosen orbitals here."]}, "run_times": {"this_property": ["r²SCAN+rVV10 single point with electric field gradients (24 atoms, 64 k-points, spin-polarised): 8.2 min on 16 vCPUs (Intel Xeon).", "r²SCAN+rVV10 single point (24 atoms, 64 k-points, spin-polarised): 6.7 min on 16 vCPUs (Intel Xeon).", "Together these used 4.0 vCPU-hours."]}}